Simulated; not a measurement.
{"formula": "SrSnSiS4", "space_group": "P2_1/m", "property": "Mössbauer parameters", "of": {"nucleus": "119Sn"}, "method": {"name": "r²SCAN", "program": "dft", "known_error": "In our tests its isomer shifts missed 27 measured ones by 0.12 mm/s on average, and its splittings were typically a quarter off, and too large for tin(II)."}, "notes": ["The parameters are for atoms at rest. Velocities are for the γ ray of 23.87 keV. The splitting has the sign of eQVzz, for the excited level's tabulated quadrupole moment Q of −132 mb (Stone, IAEA, INDC(NDS)-0833, 2021).", "The isomer shift is against CaSnO₃ or SnO₂, from the density at the nucleus by a straight line that is fitted to the measured shifts of 27 sites. How well it ranks similar crystals hasn't been tested.", "Spin–orbit coupling is left out, which can move the gradients at and beside Sn. In our tests it moved some heavy elements' by next to nothing, and Bi's in Bi₂Se₃ by over half.", "The remaining notes are on the crystal's structure and ground state.", "The gap in r²SCAN is typically 20 to 30% too narrow, by our tests."], "values": {"sites": {"Sn": {"isomer_shift_mm_per_s": 3.91, "quadrupole_splitting_mm_per_s": 0.23, "Vzz_1e21_V_per_m2": -2.61, "asymmetry": 0.66, "Vzz_axis": "at 36° to its shortest bond (to S)"}}}, "structure": {"cell": {"a": 6.546, "b": 6.534, "c": 8.404, "beta": 107.64}, "sites": [["Sr", "2e", 0.2242, 0.25, 0.0427], ["Sn", "2e", 0.2343, 0.25, 0.5496], ["Si", "2e", 0.7807, 0.25, 0.2152], ["S", "2e", 0.5725, 0.25, 0.3601], ["S", "2e", 0.6455, 0.25, 0.9542], ["S", "4f", -0.0033, -0.0004, 0.7177]], "relaxed_in": "r²SCAN", "starting_structure": "a calculated one from the Alexandria database"}, "ground_state": {"method": "r²SCAN", "program": "dft", "energy_above_hull_meV_per_atom": 44, "magnetic_order": "none"}, "notes_on_the_results": {"notes": ["By Löwdin's projections, Sn's valence shell holds 1.89 s and 1.45 p electrons, of which the p orbital along the axis of Vzz holds 0.49 electrons, and the two across it 0.48 each on average. These counts move charge from anions to cations, so they compare only between sites with like neighbours, and to about 0.03 electron. In our tests an imbalance of under 0.2 electron followed the gradient poorly. In a few test crystals an s electron was worth about +3.6 mm/s of shift, and a p electron −0.4."]}, "run_times": {"this_property": ["r²SCAN single point with electric field gradients (14 atoms, 120 k-points): 7 s on 16 vCPUs (AMD EPYC).", "r²SCAN single point (14 atoms, 120 k-points): 10 s on 16 vCPUs (AMD EPYC).", "Together these used 4.5 vCPU-minutes."]}}